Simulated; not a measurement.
{"formula": "CoMn2Te4", "space_group": "Fd-3m", "property": "electric field gradients and quadrupole couplings", "method": {"name": "r²SCAN", "program": "dft", "known_error": "In our tests on 74 crystals, none a known magnet or with a U, 83 quadrupole couplings lay typically 10% from the measured ones, but small ones can be far off, and in four salts with nearly degenerate d orbitals Fe's Mössbauer splittings were mostly 1.6 to 3 times too large."}, "notes": ["The gradients are for atoms at rest. Vzz is the tensor's principal value of largest size. A coupling is the size of eQVzz/h, for the isotope's tabulated quadrupole moment Q (Stone, IAEA, INDC(NDS)-0833, 2021).", "Spin–orbit coupling is left out, which can move the gradients at and beside Te. In our tests it moved some heavy elements' by next to nothing, and Bi's in Bi₂Se₃ by over half.", "The gradients are those of the magnetic state, whose order, uneven filling of the orbitals or slight distortion can give a site a gradient or an asymmetry that the structure's symmetry forbids. Where it makes a site's atoms differ, the largest is given. An NQR line leaves out the hyperfine field of that order, which would split it.", "The remaining notes are on the crystal's structure and ground state.", "r²SCAN can give a metal moments that are too large, or that the real one lacks, and can choose the wrong order."], "caution": "Some of these results are doubtful; see the notes after them.", "values": {"sites": {"Co": {"Vzz_1e21_V_per_m2": 0.0}, "Mn": {"Vzz_1e21_V_per_m2": 0.47, "asymmetry": 0.0, "Vzz_axis": "along ⟨111⟩", "isotope": "55Mn", "quadrupole_coupling_size_MHz": 3.78, "highest_NQR_line_MHz": 1.13}, "Te": {"Vzz_1e21_V_per_m2": -4.25, "asymmetry": 0.0}}}, "structure": {"origin_choice": 2, "cell": {"a": 11.319}, "sites": [["Co", "8a", 0.125, 0.125, 0.125], ["Mn", "16d", 0.5, 0.5, 0.5], ["Te", "32e", 0.2541, 0.2541, 0.2541]], "relaxed_in": "r²SCAN", "starting_structure": "a calculated one from the Open Quantum Materials Database"}, "ground_state": {"method": "r²SCAN", "program": "dft", "energy_above_hull_meV_per_atom": 78, "magnetic_order": "ferrimagnetic"}, "notes_on_the_results": {"notes": ["Among the atoms of Mn, Vzz lies along 4 different directions.", "By Löwdin's projections, Mn's d orbitals hold 5.46 electrons, and dxy + dx²−y² − (dxz + dyz)/2 − dz² is +0.01, with z along the axis of Vzz. These counts move charge from anions to cations, so they compare only between sites with like neighbours, and to about 0.03 electron. A positive imbalance makes Vzz more positive, but uneven p orbitals, which aren't counted, often outweigh it.", "At Te, a coarser mesh of k-points may change the gradient by up to a quarter, or by 0.04 × 10²¹ V/m² where it is small.", "The remaining notes are on the crystal's structure and ground state.", "The Co and Mn ions lie on a symmetry axis and, by a rough count from the net moment, may have their d level partly filled, and no run started from a Jahn–Teller distortion that alternates from ion to ion. So r²SCAN could have missed a gap that needs such a distortion, or an order of the orbitals or charges."]}, "run_times": {"this_property": ["r²SCAN single point with electric field gradients (14 atoms, 8×8×8 k-mesh, spin-polarised): 41 s on 16 vCPUs (Intel Xeon).", "r²SCAN single point with electric field gradients (14 atoms, 6×6×6 k-mesh, spin-polarised): 35 s on 4 vCPUs (AMD EPYC).", "r²SCAN single point (14 atoms, 6×6×6 k-mesh, spin-polarised): 42 s on 4 vCPUs (AMD EPYC).", "Together these used 16 vCPU-minutes."]}}